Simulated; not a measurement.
{"formula": "Li2MgHgI6", "space_group": "R3", "property": "orbital make-up of the electronic states", "method": {"name": "r²SCAN+rVV10, with Löwdin's projections of the states", "program": "our DFT code", "known_error": "In our tests on 61 crystals, our DFT code and VASP agreed within 0.05 eV on a centre and 1 point on a share nine times in ten, but another choice of orbitals often changes a share by 10 to 60% of itself, and typically moves a centre by 0.1 eV, or by 0.3 for an early metal's d and 0.7 for a metal's p."}, "notes": ["Our DFT code projects the states on free atoms' orbitals, made orthogonal by Löwdin's method, and our own script averages over energy, so counts and shares are approximate.", "A shell's centre is the mean energy of the middle 80% of its filled states, over all its element's atoms, and its marks are the means around their 10% and 90% points. Its count includes its share of the bonds, so a formally empty shell has one too.", "Energies are from the valence-band top, and states are counted down to −17 eV. A shell may have gaps between its marks, so its centre is a mean and needn't be a level. Weight in a distant band can pull a mark far out, and the centre too.", "The shares of the highest filled and the lowest empty state are means over any states that are degenerate with them. Those within 0.3 eV can differ, since a flatter band nearby can outweigh that state.", "These states are calculated without spin–orbit coupling, which would split Hg 5d and I 5p.", "The remaining notes are on the crystal's structure and ground state.", "The gap of a halide in r²SCAN+rVV10 is typically 25 to 35% too narrow, by our tests.", "With spin–orbit coupling a gap in r²SCAN+rVV10 is usually too narrow, so it needn't be nearer the real one than the gap without."], "caution": "Some of these results are doubtful; see the notes after them.", "structure": {"cell": {"a": 7.457, "c": 20.516}, "sites": [["Li", "3a", 0, 0, 0], ["Li", "3a", 0, 0, 0.4567], ["Mg", "3a", 0, 0, 0.6677], ["Hg", "3a", 0, 0, 0.2445], ["I", "9b", -0.0019, 0.6606, 0.3993], ["I", "9b", 0.0114, 0.3728, 0.2341]], "relaxed_in": "r²SCAN+rVV10", "starting_structure": "a calculated one from the Alexandria database"}, "values": {"filled_shells": {"Hg 5d": {"electrons_per_atom": 10.0, "centre_eV": -6.44, "lower_mark_eV": -6.7, "upper_mark_eV": -5.8}, "I 5p": {"electrons_per_atom": 5.6, "centre_eV": -1.53, "lower_mark_eV": -3.2, "upper_mark_eV": -0.4}}, "shares_within_0.3_eV_of_the_valence_band_top_percent": {"I 5p": 99, "the rest": 1}, "shares_within_0.3_eV_of_the_conduction_band_bottom_percent": {"I 5p": 46, "Hg 5d": 1, "the rest": 53}, "shares_of_the_highest_filled_state_percent": {"I 5p": 99, "the rest": 1}, "shares_of_the_lowest_empty_state_percent": {"I 5p": 39, "Hg 5d": 1, "the rest": 60}}, "ground_state": {"method": "r²SCAN+rVV10", "program": "our DFT code", "energy_above_hull_meV_per_atom": 35, "magnetic_order": "none"}, "notes_on_the_results": {"notes": ["The rest of the states lies in shells that aren't named, such as most elements' outer s, or in no orbital, as between the atoms. At the conduction-band bottom it is so large that the named shells are a poor description. Most metals' empty p shells aren't projected on, so their neighbours' counts and shares take in part of that weight.", "The remaining notes are on the crystal's structure and ground state.", "The crystal's strongest bonds, judged by their lengths, formed layers before its relaxation, and now form a three-dimensional network."]}, "run_times": {"this_property": ["Our DFT code, r²SCAN+rVV10 single point with density of states (10 atoms, 4×4×4 k-mesh, 9×9×9 k-mesh for the density of states): 51 s on 16 vCPUs (Intel Xeon)."]}}